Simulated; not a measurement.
{"formula": "HfZrFeNi", "space_group": "F-43m", "property": "a calculation that gave no result", "of": {"calculation": "the spins' linear response", "settings": {"transition": "Curie", "functional": "r2SCAN"}}, "method": {"name": "the spins' linear response, for the crystal as relaxed in r²SCAN", "program": "dft"}, "notes": ["The remaining notes are on the crystal's structure and ground state.", "r²SCAN puts the magnetic metals Cr, Fe and Co too low in energy beside many of their compounds, so one that has been made can seem unstable, most of all where that element is among its competing phases.", "r²SCAN can give a metal moments that are too large, or that the real one lacks, and can choose the wrong order."], "structure": {"cell": {"a": 6.369}, "sites": [["Hf", "4a", 0, 0, 0], ["Zr", "4b", 0.5, 0.5, 0.5], ["Fe", "4c", 0.25, 0.25, 0.25], ["Ni", "4d", 0.75, 0.75, 0.75]], "relaxed_in": "r²SCAN", "starting_structure": "a calculated one from the Alexandria database"}, "ground_state": {"method": "r²SCAN", "program": "dft", "energy_above_hull_meV_per_atom": 129, "magnetic_order": "ferromagnetic"}, "notes_on_the_results": {"notes": ["The calculation in r²SCAN gave no ordering temperature. The response couldn't be completed, as happens where a moment dies on the finer mesh or the state is unstable, so there are no values."]}, "run_times": {"this_calculation": ["r²SCAN single point (4 atoms, 6×6×6 k-mesh, spin-polarised, light settings): 9 s on 4 vCPUs (Intel Xeon).", "r²SCAN single point with exchange couplings, stopped by an error (4 atoms, 11×11×11 k-mesh, spin-polarised): 65 s on 16 vCPUs (Intel Xeon).", "Together these used 18 vCPU-minutes."]}}